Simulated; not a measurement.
{"formula": "BaGeTeO6", "space_group": "P312", "property": "electronic permittivity and Born charges", "method": {"name": "HSE06 perturbation theory, with the ions held, on the structure from r²SCAN", "program": "dft", "known_error": "In our tests of HSE06 on 19 crystals without moments, the electronic permittivity was typically 2% from the measured one, and at worst 35% too low."}, "notes": ["The indices and the reflectance, at normal incidence, hold well below the gap and above the vibrations, and the polarisability is by Clausius and Mossotti's relation. A single permittivity is a mean over directions, and the single index and the reflectance follow from the mean electronic permittivity. The principal indices are listed lowest first, and the birefringence is their spread.", "Tensors have x along a and y in the plane of a and b, and a Born tensor is that of the atom at its site's listed position, with a row for each direction of the field.", "The structure's stability wasn't tested in HSE06.", "The values leave out spin–orbit coupling.", "The remaining notes are on the crystal's structure and ground state.", "The gap in r²SCAN is typically 20 to 30% too narrow, by our tests."], "values": {"electronic_permittivity": 3.14, "refractive_index": 1.77, "principal_refractive_indices": [1.697, 1.808, 1.808], "birefringence": 0.111, "reflectance_below_the_gap": 0.077, "electronic_polarisability_Å3_per_formula_unit": 13.1, "electronic_permittivity_tensor": [[3.27, 0, 0], [0, 3.27, 0], [0, 0, 2.88]], "born_charges_e": [{"site": "Ba", "mean": 2.84, "tensor": [[2.46, 0, 0], [0, 2.46, 0], [0, 0, 3.61]]}, {"site": "Ge", "mean": 3.77, "tensor": [[4.47, 0, 0], [0, 4.47, 0], [0, 0, 2.39]]}, {"site": "Te", "mean": 4.65, "tensor": [[5.27, 0, 0], [0, 5.27, 0], [0, 0, 3.42]]}, {"site": "O", "mean": -1.88, "tensor": [[-2.26, -0.36, -0.21], [-0.31, -1.81, 0.35], [-0.26, 0.36, -1.57]]}]}, "structure": {"cell": {"a": 5.11, "c": 5.848}, "sites": [["Ba", "1a", 0, 0, 0], ["Ge", "1d", "1/3", "2/3", 0.5], ["Te", "1f", "2/3", "1/3", 0.5], ["O", "6l", 0.0039, 0.3885, 0.6856]], "relaxed_in": "r²SCAN", "starting_structure": "a calculated one, made by putting other elements into a structure from the Materials Project or the Crystallography Open Database and relaxing it with the learned potential PET-OMat"}, "ground_state": {"method": "r²SCAN", "program": "dft", "energy_above_hull_meV_per_atom": 0, "magnetic_order": "none"}, "run_times": {"this_property": ["HSE06 single point (9 atoms, 3×3×3 k-mesh): 8 s on 16 vCPUs (AMD EPYC).", "HSE06 DFPT permittivity and Born charges with their ground state (9 atoms, 3×3×3 k-mesh, further k-points of its own for the field's response): 23 s on 16 vCPUs (AMD EPYC).", "Together these used 8.3 vCPU-minutes."]}}